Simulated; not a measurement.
{"formula": "TiNbCu2Sn4", "space_group": "P4mm", "property": "Bader charges", "method": {"name": "r²SCAN, with Bader's analysis of the density", "program": "our DFT code", "known_error": "In our tests on over 100 crystals, our DFT code's and VASP's mean charges of an element differed by 0.01 e in the median, and by about 0.3 e at most, in perchlorates, where our DFT code's match a calculation with all the electrons."}, "notes": ["Sites are numbered by element in the order of the structure's list, and are given only where an element's atoms differ by 0.05 e or more.", "A Bader charge is not an oxidation state: in a salt it's usually smaller, and in an alloy it also counts how the atoms share the space.", "Our own script averages the atoms' charges, and gives any maximum of the density on a bond between two like atoms of a non-metal or metalloid to those atoms.", "Electrons between the atoms, as in an electride, count as an atom's unless the density has a maximum there.", "The values leave out spin–orbit coupling.", "The remaining notes are on the crystal's structure and ground state.", "r²SCAN puts grey tin, the reference for Sn, about 0.1 eV per atom too far below white tin, the metal (against the real difference in Mehl et al., arXiv:2010.07168). So a metal's formation energy can be about 0.1 eV too high for each Sn atom, as our fit to measured intermetallics also finds, with a wide scatter. That changes its energy above the hull only where elemental Sn is a competing phase."], "values": {"mean_charges_e": {"Ti": 1.22, "Nb": 0.81, "Cu": -0.28, "Sn": -0.37}, "charges_of_unlike_sites_e": {"Sn1": -0.31, "Sn2": -0.45, "Sn3": -0.35}, "mean_basin_volumes_Å3": {"Ti": 12.3, "Nb": 17.3, "Cu": 14.5, "Sn": 22.7}}, "structure": {"cell": {"a": 4.047, "c": 9.112}, "sites": [["Ti", "1a", 0, 0, 0], ["Nb", "1b", 0.5, 0.5, 0.4827], ["Cu", "2c", 0.5, 0, 0.7455], ["Sn", "1a", 0, 0, 0.5655], ["Sn", "1b", 0.5, 0.5, 0.9247], ["Sn", "2c", 0.5, 0, 0.2409]], "relaxed_in": "r²SCAN", "starting_structure": "a calculated one from the Open Quantum Materials Database"}, "ground_state": {"method": "r²SCAN", "program": "our DFT code", "energy_above_hull_meV_per_atom": 71, "magnetic_order": "none"}, "run_times": {"this_property": ["Our DFT code, r²SCAN single point with Bader charges (8 atoms, 576 k-points): 33 s on 4 vCPUs (AMD EPYC)."]}}